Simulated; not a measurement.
{"formula": "Sr3MgPdO6", "space_group": "R-3c", "property": "Seebeck coefficient against doping and temperature", "of": {"carriers": "electrons"}, "method": {"name": "Boltzmann equation at a constant relaxation time, on HSE06's bands with spin–orbit coupling, as our own script fitted them to its levels and r²SCAN's", "program": "The DFT code and BoltzTraP2 26.3.1", "known_error": "In our only tests with gaps over 1 eV in r²SCAN, on three oxides and TiCoSb, whose gaps reach 2.2 eV, it fell short of all 14 measured coefficients, typically by a third."}, "notes": ["BoltzTraP2 interpolated the bands from 66 k-points that symmetry leaves distinct, and misses further points near the edges by about 2 meV.", "Each mass is that of one parabolic band with as many electrons and the same conductivity or Seebeck coefficient.", "The values without an axis are for grains of all orientations side by side.", "While one sign of carrier conducts, the coefficient depends on how the relaxation time changes with energy, and not on its length. The second set of values has scattering in proportion to the density of states, which in doped crystals missed measurements by more, nearly always falling short, and sometimes had the wrong sign.", "Doping only moves the Fermi level in the static crystal's bands, which is crude at 10²¹ per cm³. Phonon drag and polarons are left out, and whether the crystal can be so doped or so heated isn't calculated.", "The remaining notes are on the crystal's structure and ground state.", "In our tests on compounds of Rh, Ir, Pd, Pt or Au with oxygen or a halogen, the gap in r²SCAN was typically 30 to 50% narrower than HSE06's, which may itself be too wide."], "caution": "Some of these results are doubtful; see the notes after them.", "structure": {"cell": {"a": 9.635, "c": 11.014}, "sites": [["Sr", "18e", 0.3667, 0, 0.25], ["Mg", "6a", 0, 0, 0.25], ["Pd", "6b", 0, 0, 0], ["O", "36f", 0.0218, 0.1726, 0.3851]], "relaxed_in": "r²SCAN", "starting_structure": "a guess, made by putting other elements into another crystal's structure, and relaxing or resizing it with learned potentials"}, "values": {"net_doping_per_cm3": [1e+18, 1e+19, 1e+20, 1e+21], "seebeck_coefficient_microvolt_per_K": {"300 K": [-819, -620, -423, -230], "600 K": [-869, -671, -472, -273], "900 K": [-883, -685, -486, -286]}, "seebeck_coefficient_with_scattering_by_density_of_states_microvolt_per_K": {"300 K": [-750, -552, -358, -195], "600 K": [-868, -670, -472, -279], "900 K": [-892, -694, -495, -296]}, "seebeck_coefficient_by_axis_microvolt_per_K": {"a": {"300 K": [-821, -622, -424, -228], "600 K": [-865, -666, -468, -268], "900 K": [-878, -680, -481, -281]}, "c": {"300 K": [-815, -617, -420, -234], "600 K": [-877, -678, -480, -281], "900 K": [-891, -692, -494, -294]}}, "conductivity_over_relaxation_time_1e18_per_ohm_m_s": {"300 K": [0.0041, 0.041, 0.4, 3.9], "600 K": [0.0034, 0.034, 0.34, 3.3], "900 K": [0.003, 0.03, 0.3, 2.9]}, "conductivity_over_relaxation_time_by_axis_1e18_per_ohm_m_s": {"a": {"300 K": [0.004, 0.04, 0.39, 3.8], "600 K": [0.0033, 0.033, 0.32, 3.2], "900 K": [0.0028, 0.028, 0.28, 2.7]}, "c": {"300 K": [0.0043, 0.043, 0.42, 4.0], "600 K": [0.0037, 0.037, 0.37, 3.6], "900 K": [0.0033, 0.033, 0.33, 3.3]}}, "fermi_level_above_the_conduction_band_bottom_eV": {"300 K": [-0.17, -0.12, -0.06, 0.01], "600 K": [-0.41, -0.29, -0.17, -0.05], "900 K": [-0.66, -0.48, -0.3, -0.12]}, "conductivity_mass_in_electron_masses": {"300 K": [6.9, 6.9, 7.0, 7.2], "600 K": [8.3, 8.3, 8.3, 8.5], "900 K": [9.5, 9.5, 9.5, 9.7]}, "seebeck_mass_in_electron_masses": {"300 K": [12, 12, 12, 12], "600 K": [9.2, 9.2, 9.1, 8.8], "900 K": [6.8, 6.8, 6.8, 6.5]}, "highest_power_factor_over_relaxation_time_1e10_W_per_m_K2_s": {"300 K": 21, "600 K": 25, "900 K": 24}, "doping_at_that_power_factor_per_cm3": {"300 K": 1e+21, "600 K": 1e+21, "900 K": 1e+21}, "seebeck_coefficient_at_that_power_factor_microvolt_per_K": {"300 K": -230, "600 K": -273, "900 K": -286}, "gap_of_these_bands_eV": 3.99}, "ground_state": {"method": "r²SCAN", "program": "dft", "energy_above_hull_meV_per_atom": 0, "magnetic_order": "none"}, "notes_on_the_results": {"notes": ["The electrons are so heavy that they may hop rather than move in bands, which the calculation assumes.", "The bands are r²SCAN's, corrected by a fit to HSE06's own levels at 48 k-points. Near the edges the fit misses a point that is left out of it by about 13 meV, on average.", "The bands have a gap of 3.99 eV, against a gap of 2.62 eV in r²SCAN with spin–orbit coupling.", "Within 0.3 eV of their bottom, the conduction bands have minima at Γ (one valley), at the zone-boundary point k = (0.5, 0, 0.5) (one valley, 0.04 eV higher) and at Γ (one valley, shared by 2 bands, 0.07 eV higher). Here k is in the reciprocal axes of the conventional cell. Near the valence band's top the fit misses one of HSE06's own levels by 60 meV. Valleys with a barrier of under 15 meV between them count as one.", "The highest power factor is sought among the dopings of 10¹⁷ to 10²¹ per cm³ that give the coefficient the carriers' own sign, and leave the Fermi level within 0.5 eV of the gap. At 300, 600 and 900 K it is still rising at one of those limits."]}, "run_times": {"this_property": ["r²SCAN+SOC single point with band energies, 4 runs (22 atoms, 32 k-points): from 15 s (bands at 11 k-points) to 50 s (bands at 75 k-points) on 16 vCPUs, summing to 1.8 min.", "Gaussian-process model of a hybrid's correction to the bands, 4 runs: 1 to 2 s each on 4 vCPUs (Intel Xeon), summing to 6 s.", "HSE06+SOC single point with band energies, 7 runs (22 atoms, 3×3×3 k-mesh, bands at 6 k-points, light settings): 1.7 to 2.5 min each on 32 vCPUs (AMD EPYC), summing to 14 min.", "BoltzTraP2, band interpolation and Boltzmann transport (22 atoms, 23 bands, 66 irreducible k-points): 6 s on 4 vCPUs (Intel Xeon).", "BoltzTraP2, band interpolation and search for valleys (22 atoms, 23 bands, 66 irreducible k-points): 2 s on 4 vCPUs (Intel Xeon).", "Together these used 7.8 vCPU-hours."]}}